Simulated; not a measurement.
{"formula": "C21H14N2O", "space_group": "P2_1", "property": "relaxed structure and formation energy", "method": {"name": "r²SCAN+rVV10", "program": "dft", "known_error": "On molecular and organic crystals with hydrogen in our tests, none with a Hubbard U, it put 14 formation energies 0.1 eV per atom below their measured enthalpies, and made volumes 5% too small, on average. Its competing phases and elements may have used any of our builds. Put on one zero, their energies agreed within 0.13 meV per atom in nine of ten, but about one magnetic run in fifty ended in another state."}, "notes": ["The hull is built from a list of measured and predicted phases of these elements, in the same method. Most of those were relaxed by a learned potential and then loosely by DFT, which in a few left the potential's cell as it was.", "The formation energy leaves out zero-point energy, which matters with so much hydrogen, and in our tests those of compounds rich in N–H bonds lay 0.06 to 0.19 eV per atom below their measured enthalpies.", "The cohesive energy is relative to free atoms, and not to free molecules.", "An organic compound can lie far above the hull and still keep, since its bonds change only over high barriers.", "The groups are judged by their atoms' distances, and leave out bonds to metals.", "A label such as C1 counts that element's sites, in the structure's order.", "The formation energy is relative to graphite, H₂ molecules, O₂ molecules and N₂ molecules.", "Our list of phases has no other structure of this formula, so none was compared.", "In a crystal of molecules, the gap in r²SCAN+rVV10 was typically 35 to 45% narrower than by G₀W₀ in our tests."], "values": {"formation_energy_eV_per_atom": -0.049, "energy_above_hull_meV_per_atom": 165, "cohesive_energy_eV_per_atom": 5.5, "band_gap_eV": 2.56, "gap_is_direct": false, "least_direct_gap_eV": 2.58, "density_g_per_cm3": 1.39, "volume_Å3_per_atom": 9.77, "magnetic_order": "none", "covalent_groups_of_non_metals_per_formula_unit": {"C21H14N2O": 1}, "dimensions_of_bonding": 0, "is_polar": true, "nearest_neighbours_Å": {"H–N": 1.02, "C–H": 1.08, "C–O": 1.24, "C–C": 1.37}, "neighbours": {"C1, C5, C6, C11, C12 and C16": "3 C at 1.38 to 1.47 Å", "C2, C3, C4, C7, C8, C10, C13, C14, C15, C18, C19 and C20": "1 H at 1.08 to 1.09 Å and 2 C at 1.37 to 1.42 Å (C–C–C 120 to 121°)", "C9 and C17": "2 C at 1.38 to 1.41 Å and 1 N at 1.41 Å", "C21": "1 O at 1.24 Å and 2 N at 1.36 and 1.37 Å", "H1, H2, H3, H4, H5, H6, H7, H8, H9, H12, H13 and H14": "1 C at 1.08 to 1.09 Å", "H10 and H11": "1 N at 1.02 Å, facing 1 O at 1.76 to 1.88 Å (N–H···O 155 to 170°)", "O": "1 C at 1.24 Å", "N1 and N2": "1 H at 1.02 Å and 2 C at 1.36 to 1.41 Å (C–N–C 124°)"}, "lowest_mixture_of_other_formulas": [{"formula": "C", "share_of_atoms": 0.513}, {"formula": "CH4", "space_group": "I-43m", "share_of_atoms": 0.197, "formation_energy_eV_per_atom": -0.258, "structure_is_from": "the Materials Project"}, {"formula": "NH3·H2O", "space_group": "Pbca", "share_of_atoms": 0.184, "formation_energy_eV_per_atom": -0.675}, {"formula": "NH3", "space_group": "P2_13", "share_of_atoms": 0.105, "formation_energy_eV_per_atom": -0.365, "structure_is_from": "the Materials Project"}], "energy_above_that_mixture_meV_per_atom": 165}, "structure": {"cell": {"a": 8.965, "b": 6.11, "c": 13.565, "beta": 91.81}, "sites": [["C", "2a", 0.0374, 0.0009, 0.2967], ["C", "2a", 0.0606, 0.6752, 0.4015], ["C", "2a", 0.0868, 0.1929, 0.5763], ["C", "2a", 0.1088, 0.1667, 0.2427], ["C", "2a", 0.1279, 0.8328, 0.3408], ["C", "2a", 0.1201, 0.5, 0.6897], ["C", "2a", 0.1303, 0.4978, 0.009], ["C", "2a", 0.1338, 0.4902, 0.9079], ["C", "2a", 0.1761, 0.3593, 0.6201], ["C", "2a", 0.2039, 0.6663, 0.0621], ["C", "2a", 0.2122, 0.6496, 0.8543], ["C", "2a", 0.2185, 0.6458, 0.7489], ["C", "2a", 0.2599, 0.1612, 0.229], ["C", "2a", 0.2826, 0.8296, 0.324], ["C", "2a", 0.283, 0.8217, 0.0126], ["C", "2a", 0.2911, 0.816, 0.9088], ["C", "2a", 0.3187, 0.7827, 0.7044], ["C", "2a", 0.3475, 0.9888, 0.2682], ["C", "2a", 0.3777, 0.9694, 0.8575], ["C", "2a", 0.3947, 0.9491, 0.7581], ["C", "2a", 0.3888, 0.5681, 0.5607], ["H", "2a", 0.0426, 0.3013, 0.2132], ["H", "2a", 0.0703, 0.3713, 0.0475], ["H", "2a", 0.0773, 0.3584, 0.8686], ["H", "2a", 0.1278, 0.5427, 0.4321], ["H", "2a", 0.1368, 0.0783, 0.5257], ["H", "2a", 0.1991, 0.6731, 0.1419], ["H", "2a", 0.3123, 0.2904, 0.1875], ["H", "2a", 0.3491, 0.7007, 0.3583], ["H", "2a", 0.3415, 0.9513, 0.0526], ["H", "2a", 0.367, 0.2501, 0.5508], ["H", "2a", 0.4142, 0.8823, 0.5745], ["H", "2a", 0.4349, 0.0988, 0.8985], ["H", "2a", 0.4661, 0.9838, 0.2549], ["H", "2a", 0.467, 0.0596, 0.7192], ["O", "2a", 0.4808, 0.5674, 0.4944], ["N", "2a", 0.3246, 0.3769, 0.59], ["N", "2a", 0.3505, 0.761, 0.6038]], "relaxed_in": "r²SCAN+rVV10", "before_relaxation": {"source": "a measured one from the Crystallography Open Database", "space_group": "P2_1", "cell": {"a": 9.038, "b": 6.438, "c": 13.588, "beta": 90.04}, "sites": [["C", "2a", 0.0335, 0, 0.2968], ["C", "2a", 0.047, 0.6945, 0.4025], ["C", "2a", 0.0997, 0.2127, 0.5758], ["C", "2a", 0.1083, 0.1559, 0.2425], ["C", "2a", 0.1186, 0.8407, 0.3414], ["C", "2a", 0.1241, 0.5034, 0.6894], ["C", "2a", 0.1303, 0.507, 0.0088], ["C", "2a", 0.1342, 0.4992, 0.9078], ["C", "2a", 0.1844, 0.3714, 0.6208], ["C", "2a", 0.2041, 0.6648, 0.0599], ["C", "2a", 0.2121, 0.6509, 0.8528], ["C", "2a", 0.2193, 0.6466, 0.7472], ["C", "2a", 0.2585, 0.1476, 0.2293], ["C", "2a", 0.2734, 0.8363, 0.3246], ["C", "2a", 0.2825, 0.8112, 0.0094], ["C", "2a", 0.2902, 0.8076, 0.9055], ["C", "2a", 0.3166, 0.7772, 0.7008], ["C", "2a", 0.3412, 0.9843, 0.2694], ["C", "2a", 0.3763, 0.953, 0.8519], ["C", "2a", 0.3921, 0.9357, 0.7532], ["C", "2a", 0.3941, 0.5736, 0.5584], ["H", "2a", 0.0529, 0.2681, 0.2148], ["H", "2a", 0.0758, 0.4034, 0.0436], ["H", "2a", 0.0877, 0.3866, 0.8749], ["H", "2a", 0.1018, 0.5849, 0.4282], ["H", "2a", 0.1498, 0.1193, 0.5327], ["H", "2a", 0.198, 0.6728, 0.1296], ["H", "2a", 0.3102, 0.2532, 0.193], ["H", "2a", 0.3286, 0.727, 0.3548], ["H", "2a", 0.3342, 0.9186, 0.0454], ["H", "2a", 0.3723, 0.2834, 0.5584], ["H", "2a", 0.3975, 0.8624, 0.5732], ["H", "2a", 0.4215, 0.062, 0.8869], ["H", "2a", 0.4488, 0.9758, 0.2588], ["H", "2a", 0.4538, 0.0297, 0.7146], ["O", "2a", 0.4875, 0.5733, 0.4919], ["N", "2a", 0.3348, 0.392, 0.5914], ["N", "2a", 0.3481, 0.7563, 0.5989]]}}, "measured": ["Measured at 180 K: a = 9.038 Å, b = 6.438 Å, c = 13.588 Å and β = 90.04° (New Journal of Chemistry, 2023; COD 7062395). The relaxed volume is 6.1% smaller. In the measured cell, the relaxed fractional coordinates put every atom but H within 0.17 Å of its measured place, and every H within 0.36 Å. A measured place of H is often rough, above all where it was found with X-rays, which hardly see H and put it too near the atom that it is bonded to."], "notes_on_the_results": {"notes": ["DFT reaches this structure both by itself and after a learned potential has taken the relaxation's first steps. No distortion of lower symmetry was looked for, except any that an order of spins or orbitals brings, so the crystal may be unstable against one.", "Its volume ends 6% smaller than in the measured structure from which it began. The calculation leaves out thermal and zero-point expansion.", "The strongest bonds, judged by their lengths, form separate C₂₁H₁₄ON₂ groups, and the shortest contact between those is H–O at 1.76 Å. Between atoms other than H it is O–N at 2.77 Å.", "No moments survive from a start with parallel spins.", "The band gap is indirect, from the zone-boundary point k = (0.5, 0, 0) to Γ. The least direct gap lies at Γ. Here k is in the reciprocal axes of the conventional cell."]}, "run_times": {"relaxation_and_ground_state": ["The learned potential PET-MAD, first guess at the structure, which DFT may not use (76 atoms): 65 s on 4 vCPUs (AMD EPYC).", "r²SCAN+rVV10 single point, 2 runs (76 atoms, 12 k-points, spin-polarised): 28 to 42 s each on 16 vCPUs (Intel Xeon).", "r²SCAN+rVV10 relaxation, 4 runs (76 atoms): from 23 s (12 k-points, 2 steps) to 59 s (48 k-points, 2 steps) on 16 vCPUs (Intel Xeon), summing to 3.0 min.", "r²SCAN+rVV10 single point with band energies, 2 runs (76 atoms, 12 k-points): 22 s (bands at 43 k-points) and 53 s (bands at 31 k-points) on 16 vCPUs.", "Together these used 91 vCPU-minutes."]}}